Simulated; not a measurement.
{"formula": "Sc5AuZn4", "space_group": "P4/mmm", "property": "Mössbauer parameters", "of": {"nucleus": "197Au"}, "method": {"name": "r²SCAN", "program": "dft", "known_error": "Those of linear gold(I) were 11 to 38% too small, and those of square-planar gold(III) up to 1.9 mm/s off, most of all where the measured one is near zero."}, "notes": ["Spin–orbit coupling is left out, which can move the gradients at and beside Au. In our tests it moved some heavy elements' by next to nothing, and Bi's in Bi₂Se₃ by over half.", "The line was fitted to shifts from −1.47 to +2.45 mm/s, so one outside that range may be further off."], "values": {"sites": {"Au": {"isomer_shift_mm_per_s": null, "quadrupole_splitting_mm_per_s": -1.1, "Vzz_1e21_V_per_m2": -10.4, "asymmetry": 0, "Vzz_axis": "along c"}}}, "structure": {"cell": {"a": 3.35, "c": 16.61}, "sites": [["Sc", "1a", 0, 0, 0], ["Sc", "2g", 0, 0, 0.1992], ["Sc", "2g", 0, 0, 0.398], ["Au", "1d", 0.5, 0.5, 0.5], ["Zn", "2h", 0.5, 0.5, 0.1002], ["Zn", "2h", 0.5, 0.5, 0.2962]], "relaxed_in": "r²SCAN", "starting_structure": "a calculated one from the Alexandria database"}, "ground_state": {"method": "r²SCAN", "program": "dft", "energy_above_hull_meV_per_atom": 3, "magnetic_order": "none"}, "notes_on_the_results": {"notes": ["The parameters are for atoms at rest. Velocities are for the γ ray of 77.3 keV. The splitting has the sign of eQVzz, for the ground level's tabulated quadrupole moment Q of +547 mb (Stone, IAEA, INDC(NDS)-0833, 2021).", "At Au the isomer shift comes out as +5.84 mm/s.", "By Löwdin's projections in the DFT code, Au's d orbitals hold 9.59 electrons, and dxy + dx²−y² − (dxz + dyz)/2 − dz² is +0.01, with z along the axis of Vzz. These counts move charge from anions to cations, so they compare only between sites with like neighbours, and to about 0.03 electron. A positive imbalance makes Vzz more positive, but uneven p orbitals, which aren't counted, often outweigh it.", "The isomer shift is against a source in Pt, from the density at the nucleus by a straight line that is fitted to the measured shifts of 12 sites. It misses those by nearly a fifth of their range, so the shift isn't given as a value."]}, "run_times": {"this_property": ["r²SCAN single point with electric field gradients (10 atoms, 2,166 k-points): 32 s on 4 vCPUs (AMD EPYC).", "r²SCAN single point with electric field gradients on a coarser k-mesh as a check (10 atoms, 1,024 k-points): 52 s on 4 vCPUs (Intel Xeon).", "r²SCAN single point (10 atoms, 484 k-points): 28 s on 4 vCPUs (AMD EPYC).", "Together these used 7.5 vCPU-minutes."]}}